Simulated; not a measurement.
{"title": "The residual resistivity of ZrN (rock salt) with C on sites of N, 5.8 for each 100 of all its sites, which is 12% of its N sites", "composition, at.%": {"Zr": 50.0, "N": 44.2, "C": 5.8}, "the perfect crystal": "ZrN (rock salt), Fm-3m (225)", "series": ["The residual resistivity of ZrN (rock salt) with C on sites of N", "The residual resistivity of ZrN (rock salt) with defects, about 6 for each 100 of all the crystal's sites", "The residual resistivity of nitrides with C on sites of N, about 6 for each 100 of all the crystal's sites"], "method": "The Kubo–Greenwood formula, summed by our own script on the levels and velocities of plane-wave PAW DFT in VASP 6.6.1, in r²SCAN, PBEsol and LDA, all on structures that PBEsol relaxed at 520 eV on 2×2×2 k-points. Each method has one self-consistent run on each cell, on 8 other inequivalent k-points, at 400 eV, with a Gaussian smearing of 0.1 eV and the PBE PAW datasets C, N and Zr_sv. The runs have no spin, and no moments were tried. A periodic cell conducts perfectly by itself, so each one's conductivity, as a mean over directions, was summed with an added scattering rate η of 0.1 to 0.5 eV (a Lorentzian's half width), and fitted to 1/(ρ + aη) + cη. The result is the cells' mean ρ, and the extrapolation is our own. The atoms are at rest, so it leaves out phonons, as well as grain boundaries, surfaces, spin–orbit coupling and localisation beyond the cell.", "structures found by": "Three supercells of different shapes each had 104 Zr and 104 N sites. In each, 12 random N atoms were replaced by C. Each cell was shaken and relaxed on the learned potential PET-MAD, and PBEsol then relaxed its atoms and its cell. The disorder is frozen in, and wasn't annealed. We didn't calculate whether the crystal would hold so much, or would hold it in this form, so a real film may instead have other defects, clusters or a second phase.", "our tests": "We compared about 680 of our results with about 3 defects for each 100 sites, in PBEsol, with the dilute limit by another method and program, which they needn't match exactly. In hosts with ample carriers, about 530 defects with no spin gave a median of 0.99 times that limit, with four fifths between 0.78 and 1.22 times, and all between 0.3 and 2.5. Another 70 weak scatterers, whose limit is under 5 µΩ·cm, gave 0.8 to 2.3 times, and 34 that were run with spin 0.2 to 1.9. In semimetals and other hosts with few carriers, 46 gave 0.1 to 3.3 times. That leaves out the cases that we call unresolved and ten whose guests lay in another place, and no larger amount was compared. The functionals share these errors, so their spread is no bound on them.", "lab check": "This method narrowly passed its lab check on crystals. r²SCAN (or PBEsol, for three with moments) was off by a factor of 1.32 on average, where our limit for passing is 1.35, against the measured residual resistivities of 21 crystals with 2 to 26% of vacancies or solutes. It gave 0.6 to 1.3 times the measured value, but 3.5 times for one nitride whose perfect crystal is unstable. It put in the right order all ten pairs that differ only in amount, and whose measured values differ by over 20%. None had interstitials or exchanged atoms, and none was of NiAl, TiN, Ru, Mo, Rh or Ir.", "results": {"r²SCAN": {"the residual resistivity, in µΩ·cm": 3.3, "the same from each cell alone, µΩ·cm": [3.0, 3.5, 3.5], "the same from η of 0.2 to 0.6 eV, µΩ·cm": 3.6, "the same for the perfect crystal, which should give zero, µΩ·cm": 0.1, "states at the Fermi level, per eV and atom": 0.33, "the perfect crystal's states there": 0.31}, "PBEsol": {"the residual resistivity, in µΩ·cm": 3.3, "the same from each cell alone, µΩ·cm": [3.1, 3.4, 3.4], "the same from η of 0.2 to 0.6 eV, µΩ·cm": 3.6, "the same for the perfect crystal, which should give zero, µΩ·cm": 0.1, "states at the Fermi level, per eV and atom": 0.34, "the perfect crystal's states there": 0.32}, "LDA": {"the residual resistivity, in µΩ·cm": 3.3, "the same from each cell alone, µΩ·cm": [3.1, 3.4, 3.4], "the same from η of 0.2 to 0.6 eV, µΩ·cm": 3.6, "the same for the perfect crystal, which should give zero, µΩ·cm": 0.1, "states at the Fermi level, per eV and atom": 0.34, "the perfect crystal's states there": 0.32}}, "the methods' range, as % of their mean": 0, "the resistivity over the number of defects for each 100 of all the sites, µΩ·cm": {"r²SCAN": 0.57, "PBEsol": 0.57, "LDA": 0.57}, "each element's rough share of the states at the Fermi level within the atoms' spheres, in r²SCAN, %": {"Zr": 83, "N": 16, "C": 2}, "the relaxed cells, in PBEsol": {"density, g/cm³": 7.31, "the perfect crystal's density, g/cm³": 7.4, "swelling over the perfect crystal with as many sites, % by volume (unsure by 0.5 points or more)": 1.0, "the largest principal strain of any cell against the perfect crystal, at equal volumes, % (unsure by up to 2 points)": 0.2, "rms move of the atoms from their sites, Å": 0.02, "shortest and typical distance from an atom of the first element to the nearest of the second, Å": {"C–C": [3.23, 3.24], "C–N": [3.19, 3.22], "C–Zr": [2.26, 2.27], "N–N": [3.19, 3.21], "N–Zr": [2.26, 2.28], "Zr–Zr": [3.19, 3.21]}}, "the first cell": {"vectors, Å": [[6.852, -9.144, 6.86], [-11.413, -6.842, 0.013], [4.582, -6.848, -11.433]], "atoms, Å": [["C", 6.86, -15.98, -2.29], ["C", -6.84, -11.41, -6.84], ["C", 2.3, -6.85, -2.29], ["C", 0.01, -11.43, 0.0], ["C", 4.57, -11.43, 4.57], ["C", -2.28, -6.86, -2.29], ["C", 0.02, -6.84, 0.01], ["C", 0.01, -9.14, 2.3], ["C", 4.56, -6.85, 4.57], ["C", 0.02, -20.54, -4.56], ["C", -4.57, -6.85, 0.01], ["C", -2.27, -15.97, -6.85], ["N", -2.27, -18.26, -4.54], ["N", -2.28, -9.13, -9.14], ["N", 9.14, -13.7, -2.28], ["N", 0.01, -18.26, -2.28], ["N", 2.3, -11.42, -6.86], ["N", 4.57, -9.14, -6.86], ["N", -4.55, -13.69, -6.85], ["N", 0.02, -15.97, -4.55], ["N", 2.29, -13.7, -4.56], ["N", 4.58, -11.42, -4.57], ["N", -4.56, -15.98, -4.55], ["N", 2.28, -15.99, -2.29], ["N", 4.57, -13.7, -2.28], ["N", 6.86, -11.41, -2.29], ["N", -2.27, -15.99, -2.27], ["N", -4.55, -9.12, -6.85], ["N", 4.57, -15.98, 0.01], ["N", 6.85, -13.7, 0.01], ["N", -2.27, -18.27, 0.02], ["N", -2.26, -11.4, -6.86], ["N", 0.01, -9.13, -6.86], ["N", 2.29, -6.85, -6.86], ["N", -2.27, -13.69, -4.55], ["N", 0.01, -11.41, -4.57], ["N", 2.29, -9.14, -4.57], ["N", 4.58, -6.86, -4.58], ["N", -4.54, -11.41, -4.55], ["N", 0.02, -13.71, -2.28], ["N", 2.3, -11.43, -2.29], ["N", 4.59, -9.14, -2.29], ["N", -4.54, -13.7, -2.28], ["N", 0.01, -15.99, 0.01], ["N", 2.3, -13.71, 0.01], ["N", 4.59, -11.42, -0.01], ["N", -4.55, -15.99, 0.01], ["N", -4.56, -6.85, -4.59], ["N", 4.57, -13.71, 2.28], ["N", 6.87, -11.43, 2.28], ["N", -2.27, -15.99, 2.31], ["N", -2.27, -9.13, -4.57], ["N", 0.01, -6.85, -4.58], ["N", 2.28, -4.56, -4.57], ["N", -6.84, -9.13, -4.56], ["N", -2.28, -11.43, -2.29], ["N", 0.01, -9.15, -2.31], ["N", -6.83, -11.41, -2.26], ["N", -2.27, -13.71, 0.01], ["N", 2.31, -9.14, 0.0], ["N", 4.6, -6.86, 0.0], ["N", -4.57, -11.43, 0.01], ["N", 0.01, -13.72, 2.3], ["N", 2.3, -11.43, 2.29], ["N", 4.58, -9.14, 2.27], ["N", -4.55, -13.7, 2.28], ["N", -6.86, -6.84, -2.29], ["N", 2.28, -13.7, 4.57], ["N", -4.55, -15.99, 4.58], ["N", -4.56, -9.15, -2.28], ["N", 0.01, -4.56, -2.29], ["N", -9.12, -9.11, -2.27], ["N", -2.29, -9.15, 0.01], ["N", 2.29, -4.56, 0.01], ["N", -6.86, -9.14, 0.0], ["N", -2.29, -11.42, 2.3], ["N", 2.3, -6.85, 2.3], ["N", -6.84, -11.41, 2.29], ["N", -2.26, -13.7, 4.57], ["N", 0.0, -11.43, 4.6], ["N", 2.29, -9.14, 4.57], ["N", 0.03, -18.25, -6.86], ["N", -6.84, -4.55, 0.01], ["N", 6.86, -18.27, -4.57], ["N", 9.15, -15.99, -4.57], ["N", -2.27, -4.56, 0.02], ["N", 0.01, -2.28, 0.01], ["N", -9.14, -6.85, 0.01], ["N", -4.57, -9.14, 2.29], ["N", -2.29, -6.85, 2.32], ["N", 0.0, -4.55, 2.3], ["N", -4.56, -15.97, -9.14], ["N", 2.3, -15.98, -6.85], ["N", 4.57, -13.7, -6.83], ["N", 6.85, -11.42, -6.85], ["N", 2.31, -18.26, -4.56], ["N", 4.57, -15.99, -4.57], ["N", 6.85, -13.69, -4.57], ["N", -2.27, -13.69, -9.14], ["N", 0.02, -11.42, -9.14], ["N", 2.3, -9.13, -9.14], ["N", 4.59, -6.86, -9.15], ["N", -4.54, -11.41, -9.14], ["N", 0.02, -13.69, -6.85], ["Zr", 6.87, -13.7, -6.85], ["Zr", 2.29, -20.55, -4.57], ["Zr", 4.58, -18.27, -4.55], ["Zr", 6.86, -15.98, -4.56], ["Zr", 9.15, -13.7, -4.58], ["Zr", 0.01, -13.71, -9.15], ["Zr", 2.3, -11.42, -9.13], ["Zr", 4.58, -9.13, -9.14], ["Zr", -2.27, -18.25, -6.85], ["Zr", 0.0, -15.97, -6.85], ["Zr", 2.29, -13.7, -6.83], ["Zr", 4.57, -11.42, -6.85], ["Zr", 0.02, -18.27, -4.57], ["Zr", 2.3, -15.98, -4.56], ["Zr", 4.57, -13.7, -4.55], ["Zr", 6.85, -11.41, -4.57], ["Zr", 0.02, -20.55, -2.27], ["Zr", 2.29, -18.27, -2.28], ["Zr", 4.59, -15.99, -2.28], ["Zr", 6.85, -13.71, -2.28], ["Zr", -4.55, -13.69, -9.13], ["Zr", -2.26, -11.41, -9.14], ["Zr", 0.02, -9.12, -9.14], ["Zr", 2.28, -6.84, -9.14], ["Zr", -4.54, -15.98, -6.85], ["Zr", -2.27, -13.69, -6.84], ["Zr", 0.02, -11.42, -6.86], ["Zr", 2.29, -9.14, -6.85], ["Zr", 4.58, -6.84, -6.86], ["Zr", -2.27, -15.97, -4.57], ["Zr", 0.01, -13.69, -4.56], ["Zr", 2.3, -11.42, -4.58], ["Zr", 4.57, -9.14, -4.57], ["Zr", -2.27, -18.26, -2.26], ["Zr", 0.0, -15.98, -2.27], ["Zr", 2.29, -13.71, -2.28], ["Zr", 4.58, -11.42, -2.29], ["Zr", 0.02, -18.29, 0.02], ["Zr", 2.29, -15.99, -0.01], ["Zr", 4.57, -13.7, -0.01], ["Zr", 6.86, -11.42, 0.0], ["Zr", -4.56, -11.41, -6.85], ["Zr", -2.27, -9.12, -6.86], ["Zr", 0.01, -6.84, -6.88], ["Zr", 2.3, -4.57, -6.85], ["Zr", -4.55, -13.7, -4.56], ["Zr", -2.27, -11.41, -4.57], ["Zr", 0.01, -9.13, -4.58], ["Zr", 2.29, -6.85, -4.56], ["Zr", -4.54, -15.97, -2.27], ["Zr", -2.26, -13.71, -2.27], ["Zr", 0.01, -11.43, -2.27], ["Zr", 2.3, -9.13, -2.29], ["Zr", 4.58, -6.86, -2.29], ["Zr", -2.27, -15.99, 0.02], ["Zr", 0.01, -13.7, 0.01], ["Zr", 2.29, -11.43, 0.0], ["Zr", 4.59, -9.14, -0.01], ["Zr", -2.27, -18.27, 2.3], ["Zr", 0.01, -16.0, 2.29], ["Zr", 2.29, -13.71, 2.29], ["Zr", 4.59, -11.42, 2.3], ["Zr", -6.83, -11.41, -4.56], ["Zr", -4.56, -9.13, -4.57], ["Zr", -2.28, -6.85, -4.56], ["Zr", 0.0, -4.56, -4.57], ["Zr", -4.56, -11.43, -2.27], ["Zr", -2.28, -9.13, -2.28], ["Zr", 0.01, -6.85, -2.27], ["Zr", 2.3, -4.58, -2.28], ["Zr", -4.55, -13.71, 0.0], ["Zr", -2.27, -11.43, 0.01], ["Zr", 0.01, -9.14, 0.01], ["Zr", 2.3, -6.85, -0.01], ["Zr", -4.54, -15.98, 2.29], ["Zr", -2.27, -13.71, 2.29], ["Zr", 0.0, -11.42, 2.29], ["Zr", 2.28, -9.14, 2.28], ["Zr", 4.58, -6.86, 2.3], ["Zr", -2.28, -15.98, 4.59], ["Zr", 0.02, -13.71, 4.59], ["Zr", 2.3, -11.42, 4.58], ["Zr", 4.57, -9.14, 4.57], ["Zr", -6.84, -9.12, -2.28], ["Zr", -4.57, -6.85, -2.27], ["Zr", -2.28, -4.57, -2.28], ["Zr", 0.0, -2.28, -2.28], ["Zr", -6.84, -11.42, 0.01], ["Zr", -4.57, -9.13, 0.0], ["Zr", -2.28, -6.86, 0.0], ["Zr", 0.01, -4.58, 0.0], ["Zr", -4.57, -11.42, 2.29], ["Zr", -2.26, -9.14, 2.3], ["Zr", 0.01, -6.85, 2.29], ["Zr", 2.29, -4.56, 2.29], ["Zr", -4.56, -13.7, 4.58], ["Zr", -2.28, -11.42, 4.59], ["Zr", 0.0, -9.14, 4.57], ["Zr", -9.13, -9.12, 0.01], ["Zr", -6.85, -6.84, 0.0], ["Zr", -4.56, -4.58, 0.01], ["Zr", -2.28, -2.28, -0.01], ["Zr", 0.02, -22.81, -4.56], ["Zr", -6.86, -9.12, 2.31]]}, "run_times": ["relaxations with the learned potential PET-MAD, and not DFT, 4 runs (208 atoms): 23 to 28 s each on 4 vCPUs (AMD EPYC).", "PBEsol relaxation, in VASP, 4 runs (208 atoms): 1,912 to 2,724 s each on 32 vCPUs (AMD EPYC).", "r²SCAN single point with optical matrix elements, in VASP, 6 runs (208 atoms): 1,809 to 3,889 s each on 32 vCPUs (AMD EPYC, Intel Xeon).", "PBEsol single point with optical matrix elements, in VASP, 6 runs (208 atoms): 1,784 to 2,881 s each on 32 vCPUs (AMD EPYC, Intel Xeon).", "LDA single point with optical matrix elements, in VASP, 6 runs (208 atoms): 1,789 to 2,959 s each on 32 vCPUs (AMD EPYC, Intel Xeon)."]}